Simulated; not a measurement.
{"formula": "CaZnNiF6", "space_group": "P4_2nm", "property": "dielectric response", "method": {"name": "r²SCAN+U (U = 2.4 eV on Ni) finite displacements for the vibrations and the Born charges, by forces and Berry phases, and HSE06 perturbation theory for the electronic permittivity, at 0 K, in its magnetic order and averaged over that order's domains", "program": "dft", "known_error": "In our tests of this method on magnetic insulators in which HSE06 gave a value, most of them with a U, the electronic permittivity was typically 5% from the measured one (12 crystals, whose mean errors reached 10%), and the static one typically 7% (15, many measured at room temperature, whose mean errors reached 21%)."}, "notes": ["Perturbation theory here doesn't take r²SCAN with spin, so the electronic permittivity is HSE06's, on the same structure.", "The indices and the reflectance, at normal incidence, hold well below the gap and above the vibrations, and the polarisability is by Clausius and Mossotti's relation. A single permittivity is a mean over directions, and the single index and the reflectance follow from the mean electronic permittivity. The principal indices are listed lowest first, and the birefringence is their spread.", "Tensors have x along a and y in the plane of a and b, and a Born tensor is that of the atom at its site's listed position, with a row for each direction of the field. An element's sites are numbered in the structure's order.", "The listed frequencies are harmonic, at Γ and transverse, with each degenerate set given once. Stability away from Γ wasn't calculated.", "The static permittivity is for a cell that keeps its shape, so it leaves out any part from a piezoelectric strain.", "The remaining notes are on the crystal's structure and ground state.", "In our tests on five chlorides and bromides, the gap in r²SCAN with a U was up to 1.5 eV too narrow. We have tested no fluoride, whose gap may be several eV too narrow.", "r²SCAN+U can choose the wrong magnetic order, or give one to a crystal that really has none."], "caution": "The crystal's structure or ground state is in some doubt; see the notes after the results.", "structure": {"cell": {"a": 4.864, "c": 9.665}, "sites": [["Ca", "2a", 0, 0, 0], ["Zn", "2a", 0, 0, 0.3324], ["Ni", "2a", 0, 0, 0.6677], ["F", "4c", 0.1794, 0.1794, 0.5018], ["F", "4c", 0.205, 0.205, 0.8188], ["F", "4c", 0.2072, 0.2072, 0.1799]], "relaxed_in": "r²SCAN+U (U = 2.4 eV on Ni)", "starting_structure": "a calculated one from the Alexandria database"}, "values": {"static_permittivity": 6.5, "electronic_permittivity": 2.21, "ionic_permittivity": 4.29, "refractive_index": 1.49, "principal_refractive_indices": [1.478, 1.478, 1.507], "birefringence": 0.03, "reflectance_below_the_gap": 0.038, "electronic_polarisability_Å3_per_formula_unit": 7.86, "static_permittivity_tensor": [[6.93, 0, 0], [0, 6.93, 0], [0, 0, 5.65]], "electronic_permittivity_tensor": [[2.18, 0, 0], [0, 2.18, 0], [0, 0, 2.27]], "born_charges_e": [{"site": "Ca", "mean": 2.39, "tensor": [[2.32, -0.14, 0], [-0.14, 2.32, 0], [0, 0, 2.54]]}, {"site": "Zn", "mean": 2.29, "tensor": [[2.23, -0.13, 0], [-0.13, 2.23, 0], [0, 0, 2.4]]}, {"site": "Ni", "mean": 2.11, "tensor": [[2.06, -0.15, 0], [-0.15, 2.06, 0], [0, 0, 2.23]]}, {"site": "F1", "mean": -1.13, "tensor": [[-1.06, -0.35, 0.03], [-0.35, -1.06, 0.03], [0.04, 0.04, -1.29]]}, {"site": "F2", "mean": -1.13, "tensor": [[-1.11, -0.43, -0.09], [-0.43, -1.11, -0.09], [-0.07, -0.07, -1.17]]}, {"site": "F3", "mean": -1.13, "tensor": [[-1.14, -0.46, 0.07], [-0.46, -1.14, 0.07], [0.04, 0.04, -1.12]]}], "infrared_active_frequencies_cm-1": [78, 99, 127, 171, 189, 205, 231, 239, 258, 259, 272, 316, 318, 322, 327, 360, 369, 376, 381, 402, 474, 492], "permittivity_that_each_adds": [0.13, 0.0, 0.73, 0.53, 0.72, 0.0, 0.05, 0.08, 0.01, 0.05, 0.04, 0.02, 0.56, 0.0, 0.38, 0.04, 0.02, 0.0, 0.24, 0.68, 0.0, 0.0], "other_optical_frequencies_cm-1": [44, 108, 129, 131, 181, 200, 219, 236, 248, 321, 351, 401, 468, 480, 510], "highest_polar_longitudinal_frequency_cm-1": 528}, "ground_state": {"method": "r²SCAN+U", "program": "dft", "energy_above_hull_meV_per_atom": 45, "magnetic_order": "antiferromagnetic", "kind_of_order_is_decided_in_this_method": false}, "notes_on_the_results": {"notes": ["Of the 4.29 that the ions add to the mean permittivity, 0.73 comes from the vibration at 127 cm⁻¹ (kinetic energy 79% F and 11% Ca), 0.72 from that at 189 cm⁻¹ (83% F) and 0.68 from that at 402 cm⁻¹ (74% F and 18% Ca). The lowest vibration that adds 0.1 or more is at 78 cm⁻¹ (44% Ca, 28% Zn and 27% F), and adds 0.13. The polar vibrations' mean frequency, weighted by what each adds and taken over inverse squares, is 185 cm⁻¹.", "The lowest optical vibration's kinetic energy is 100% F, and the highest one's 99% F.", "For comparison, the crystal was relaxed again and calculated wholly in PBEsol, with a U of 6.2 eV on Ni. Its volume there is the same. Its gap on the k-mesh is then 4.93 eV. That gives a mean electronic permittivity of 2.44 and a static one of 6.95, with the lowest vibration at 51 cm⁻¹. That relaxation, and any run in PBEsol with phonons or Berry phases, count in this record's times, but not in its values.", "The remaining notes are on the crystal's structure and ground state.", "The magnetic order is undecided, since the lowest states are too close to rank with confidence.", "The gap depends on the order: in r²SCAN+U and on the same k-points, another state, with a net moment of 2.0 μB per formula unit, has a gap that is 0.20 eV narrower."]}, "run_times": {"this_property": ["r²SCAN+U finite-difference Γ-point phonons with their ground state (36 atoms, 24 k-points, spin-polarised): 16 min on 16 vCPUs (AMD EPYC).", "r²SCAN+U single point with Berry-phase polarisation, 55 runs (36 atoms, 45 k-points, spin-polarised): 20 to 88 s each on 16 vCPUs, summing to 40 min.", "HSE06 single point (36 atoms, 12 k-points, spin-polarised): 55 s on 16 vCPUs (AMD EPYC).", "HSE06 DFPT permittivity and Born charges with their ground state (36 atoms, 12 k-points, further k-points of its own for the field's response, spin-polarised): 7.4 min on 32 vCPUs (AMD EPYC).", "PBEsol+U single point (36 atoms, 24 k-points, spin-polarised): 40 s on 4 vCPUs (AMD EPYC).", "PBEsol+U single point (36 atoms, 90 k-points, spin-polarised): 50 s on 16 vCPUs (AMD EPYC).", "PBEsol+U relaxation (36 atoms, 24 k-points, spin-polarised, 4 steps): 21 s on 16 vCPUs (AMD EPYC).", "PBEsol+U single point with band energies, 3 runs (36 atoms, 90 k-points, spin-polarised): from 50 s (bands at 10 k-points) to 2.0 min (bands at 75 k-points) on 16 vCPUs (AMD EPYC), summing to 4.0 min.", "PBEsol+U DFPT Γ-point phonons, permittivity and Born charges with their ground state (36 atoms, 24 k-points, further k-points of its own for the field's response, spin-polarised): 6.1 min on 16 vCPUs (AMD EPYC).", "Together these used 22 vCPU-hours."]}}